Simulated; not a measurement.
{"formula": "ZnCoFe4O8", "space_group": "F-43m", "property": "effective masses", "method": {"name": "r²SCAN+U without spin–orbit coupling or phonons, as the bare bands' conductivity masses, averaged over each edge's carriers at 300 K", "program": "The DFT code and BoltzTraP2 26.3.1", "known_error": "We have no test on magnets, whose masses depend strongly on the functional and the U."}, "notes": ["The distance to the next band is the least at one k-point, among the states within 0.1 eV of the edge.", "A density-of-states mass is that of one band with both spins which would hold as many carriers.", "The moments are held in their order, which a real crystal may have lost at 300 K. Another order, even of nearly the same energy, can halve or double a heavy mass.", "These masses can depend strongly on the U, and with the same U two codes differed by a quarter in one of our tests. Real carriers in such a crystal may hop as small polarons, which are left out.", "The remaining notes are on the crystal's structure and ground state.", "In our tests on oxides, the gap in r²SCAN with a U missed measured ones by 0.5 eV on average, and was about as often too wide as too narrow.", "r²SCAN+U can choose the wrong magnetic order, or give one to a crystal that really has none."], "caution": "Some of these results are doubtful; see the notes after them.", "structure": {"cell": {"a": 8.453}, "sites": [["Zn", "4a", 0, 0, 0], ["Co", "4c", 0.25, 0.25, 0.25], ["Fe", "16e", 0.6248, 0.6248, 0.6248], ["O", "16e", 0.3848, 0.3848, 0.3848], ["O", "16e", 0.8652, 0.8652, 0.8652]], "relaxed_in": "r²SCAN+U (U = 2.3 eV on Co and 2.5 eV on Fe)", "starting_structure": "a calculated one from the Materials Project"}, "values": {"electron_mass_mₑ": 1.5, "electron_density_of_states_mass_mₑ": 1.5, "effective_density_of_conduction_states_at_300_K_per_cm3": 4.4e+19, "conduction_bottom_at": "Γ", "distance_to_the_next_conduction_band_of_its_spin_eV": 0.0, "distance_to_the_conduction_bottom_of_the_other_spin_eV": 1.99, "hole_mass_mₑ": 2.1, "hole_density_of_states_mass_mₑ": 5.9, "effective_density_of_valence_states_at_300_K_per_cm3": 3.6e+20, "valence_top_at": "Γ", "distance_to_the_next_valence_band_of_its_spin_eV": 0.0, "distance_to_the_valence_top_of_the_other_spin_eV": 0.8}, "ground_state": {"method": "r²SCAN+U", "program": "dft", "energy_above_hull_meV_per_atom": 6, "magnetic_order": "ferrimagnetic"}, "notes_on_the_results": {"notes": ["Two bands of one spin meet at the conduction bottom.", "Two bands of one spin meet at the valence top.", "The remaining notes are on the crystal's structure and ground state.", "Learned potentials relaxed some other structures of this formula and put them higher, and DFT didn't calculate them, so one may still be lower."]}, "run_times": {"this_property": ["r²SCAN+U single point with band energies, 2 runs (14 atoms, 7×7×7 k-mesh, spin-polarised): 24 s (bands at 1 k-point) and 34 s (bands at 20 k-points) on 4 vCPUs (AMD EPYC).", "r²SCAN+U single point with band energies, 4 runs (14 atoms, 7×7×7 k-mesh, spin-polarised): from 22 s (bands at 111 k-points) to 51 s (bands at 320 k-points) on 16 vCPUs (AMD EPYC), summing to 2.4 min.", "BoltzTraP2, band interpolation and Boltzmann transport (14 atoms, 5 bands, 272 irreducible k-points): 6 s on 4 vCPUs (AMD EPYC).", "Together these used 42 vCPU-minutes."]}}